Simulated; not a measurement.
{"title": "the dangling bond of (*Si)₃Si• taking F from CHF₃, on Si(111), with one H on each top Si atom", "sort": "a dangling bond's halogenation", "process": "chemical etching, by neutral molecules or atoms in a vacuum, with no ions, light or solvent", "equation": "(*Si)₃Si• + CHF₃(g) → (*Si)₃SiF + CHF₂(g)", "notation": "A star marks an atom that is bound to the rest of the solid, a dot a dangling bond, and (g) one molecule or atom in the gas.", "surface": "Si(111), with one H on each top Si atom. On the reacting Si atom, H was taken off, which leaves a dangling bond.", "molecules": ["CHF₃, trifluoromethane"], "series": [{"series": "A dangling bond takes a halogen from a molecule (the surface: Si(111), with one H on each top Si atom; the site: 1; the atom's end groups: none; the atom's bonds to the solid: 3)", "what_changes": "the etchant", "here": "CHF₃"}, {"series": "A dangling bond takes a halogen from a molecule (the etchant: CHF₃; the atom's end groups: none; the atom's bonds to the solid: 3)", "what_changes": "the surface and its site", "here": "Si(111), with one H on each top Si atom; site 1; (*Si)₃Si"}], "method": {"slab": "The slab was cut from the bulk crystal, with 3 bilayers and an H-capped back. The lowest bilayer and its H are held. For this record DFT relaxed all but the 27 held atoms of the slab's 71 (Si₅₄H₁₇), in a periodic cell of 11.53 by 11.53 Å at 120° (1.15 nm²) that is 25 Å high. The cell's sides and the held atoms' places were set beforehand, with our DFT code, another plane-wave PAW code.", "dft": "Plane-wave PAW DFT in VASP 6.6.1, with a cutoff of 500 eV, a 2×2 mesh of k-points shifted from Γ by 0.5 and 0.5 of a step, Gaussian smearing of 0.01 eV and a dipole correction. Each gas is one molecule in a box, at the same cutoff. The PAW datasets are VASP's C_GW_new, F_GW_new, H_GW and Si, whose projectors are applied in real space on slabs. Structures were converged on r²SCAN+rVV10's own forces, to 0.03 eV/Å unless a doubt says otherwise, by our optimiser, in which a learned potential only chooses the next point. Each energy is then a single point from a fresh start, with its total moment held at a whole number. Where a closed shell on a slab had orbitals that polarise easily, or a narrow gap, a start with opposed moments was tried too, and a triplet if that won, if the gap was narrow or, in r²SCAN+rVV10, if one atom had filled and empty levels close together. A molecule with a small gap was tried at other total moments. Other methods began from r²SCAN+rVV10's moments, and on a slab kept an open shell's total. The lowest state is given, and that search can miss a lower one. The values in HSE06-D3(BJ), rev-vdW-DF2 and RPBE are such single points on r²SCAN+rVV10's structures, and not those methods' own minima or saddles. RPBE has no dispersion term, so can put a state that dispersion binds, as it does a large adsorbed molecule, far too high. Short launches in RPBE start each run, seed its spins, and print the charges of r²SCAN+rVV10's orbitals, which they then hold still. Their energies and forces, of which VASP can warn, aren't used. HSE06's exact exchange is on VASP's coarser grid (PRECFOCK = Fast), which by an estimate puts about 1% of such cases off by 0.02 to 0.05 eV, or over 10% of a small value.", "search": "Paths were searched with the potential PET-MAD (PET-MAD-S 1.6, learned from r²SCAN without spin), with D3(BJ) added. From 1 choice of reacting atoms it relaxed 112 poses with the bonds half made, tried to climb from 16 of them to saddles, and drove the bonds from 10 other starts, and found 10 paths, repeats included. 3 of the lowest paths were then tried in DFT. The record gives one that runs downhill from the gas if there is one, and otherwise the lowest, preferring those without side reactions. Each saddle has a negative curvature in DFT, and was followed down on both sides. A lower path, or another reaction altogether, may exist. Any barrier between the gas and the path's start wasn't searched for in DFT. Beside those counts, a second search from 40 new starts, with another learned potential, offered DFT two further paths. The path that is given came from it. The lowest product was also sought by a second search, from new starts.", "clusters": "A value “on a cluster” is the slab's in HSE06-D3(BJ), plus the named method's less HSE06-D3(BJ)'s on CH10F3Si4, which is cut from each structure around the reacting atoms, with H on its 9 cut bonds. A gas is its own cluster. Those runs are PySCF's, all-electron and scalar-relativistic (X2C), with density fitting and no counterpoise correction. The functionals are in x2c-TZVPPall with added diffuse functions, and the VV10 and rVV10 terms are evaluated on densities that were converged without them. CCSD(T) is on restricted Hartree–Fock orbitals in x2c-TZVPPall, with a frozen core, and without the empty natural orbitals that MP2 and HSE06 hardly fill. MP2 adds those orbitals and the step to x2c-QZVPPall with diffuse functions, without extrapolating. Whatever the cluster leaves out, such as most of a molecule's binding by dispersion, stays the hybrid's. As a test of the cut, the change from r²SCAN+rVV10 to HSE06-D3(BJ) in the barrier differs by 0.06 eV between cluster and slab, or 5% of that value. In six steps of deposition, ωB97M-V's values on a cluster lay a mean 0.07 eV (6%) from its values on the whole slab in our DFT code, mostly binding more, and 0.19 eV (25%) for one adsorption.", "zero_point_terms": "They are harmonic, from the vibrations of 9 atoms at and around the reacting bonds, with all the others held. DFT's are from central differences of 0.03 Å, which soften the turning of an X–H, so that a free H₂'s or HF's reads up to about 200i cm⁻¹. "}, "known_errors": ["For five abstractions of H from silanes and germane by H or Br atoms in the gas, whose measured activation energies are 0.03 to 0.22 eV, r²SCAN+rVV10 and HSE06-D3(BJ) gave no barrier, and CCSD(T) on r²SCAN+rVV10's paths was 67% too low, so all missed our mark. These checks, and any counts of repeated searches, are from calculations in our DFT code, another code. The quickest 26 of 28 steps that were searched afresh in both codes had the same sort of outcome, though in one a search found only a part of the path. Their r²SCAN+rVV10 barriers and other energies differed by a mean 0.018 eV (under 2%), and by at most 0.05 eV but for two reaction energies (0.13 and 0.28 eV), whose searches probably found different products. The other 2 weren't compared.", "In a random 44 steps with a whole barrier, a harder search from another seed moved that by a mean 0.04 eV (3%), and lowered no highest saddle by over 0.05 eV, but in two it found only a barrier 0.3 or 0.5 eV (5 or 48%) higher. Of eight with a partial or stray path, it lowered one by 1.05 eV (75% of those barriers' mean). Of 11 with no barrier, it gave a saddle in one. ", "Energies are electronic ones, extrapolated to no smearing, with no zero-point, thermal or entropy terms and no spin–orbit coupling. They hold for this slab and coverage, and the slab's size wasn't varied for this case."], "doubts": ["Semilocal DFT spreads an unpaired electron too widely, which usually lowers a radical's barriers, and can remove them."], "reacting_bonds": {"mechanism_searched": "The reacting Si atom takes F from the molecule, whose rest leaves as a radical. Its taking H instead wasn't searched, and may be easier.", "site_and_mechanism": "directly", "bonds_to_form": ["Si46–F74"], "bonds_to_break": ["F74–C72"]}, "outcome": "One saddle was found on the path.", "values": [{"quantity": "barrier", "definition": "The energy of the saddle less that of the path's start.", "eV": {"r²SCAN+rVV10": 1.14, "CCSD(T) on a cluster": 1.69, "HSE06-D3(BJ)": 1.43, "rev-vdW-DF2": 0.94, "RPBE": 1.03, "ωB97M-V on a cluster": 1.51}, "agreement": "The slab's 3 methods with dispersion span 0.49 eV, or 43% of r²SCAN+rVV10's value.", "zero_point_term_to_add_eV": {"r²SCAN+rVV10": -0.08}}, {"quantity": "saddle's energy from the gas", "definition": "The energy of the saddle less that of the reactants apart. It's negative where the saddle lies below the gas's level.", "eV": {"r²SCAN+rVV10": 0.99, "CCSD(T) on a cluster": 1.56, "HSE06-D3(BJ)": 1.29, "rev-vdW-DF2": 0.81, "RPBE": 1.13, "ωB97M-V on a cluster": 1.38}, "agreement": "The slab's 3 methods with dispersion agree on the sign, and span 0.48 eV, or 48% of r²SCAN+rVV10's value. RPBE, without dispersion, has the same sign as r²SCAN+rVV10.", "zero_point_term_to_add_eV": {"r²SCAN+rVV10": -0.07}}, {"quantity": "reverse barrier", "definition": "The energy of the saddle less that of the path's end.", "eV": {"r²SCAN+rVV10": 1.53, "CCSD(T) on a cluster": 1.98, "HSE06-D3(BJ)": 1.64, "rev-vdW-DF2": 1.23, "RPBE": 1.3, "ωB97M-V on a cluster": 1.82}, "agreement": "The slab's 3 methods with dispersion span 0.41 eV, or 27% of r²SCAN+rVV10's value.", "zero_point_term_to_add_eV": {"r²SCAN+rVV10": -0.01}}, {"quantity": "largest rise", "definition": "Each method's own largest rise from one state to a later one, between the reactants and the products, among the states that it calculated. In r²SCAN+rVV10 it's from the path's start to the saddle.", "eV": {"r²SCAN+rVV10": 1.14, "CCSD(T) on a cluster": 1.69, "HSE06-D3(BJ)": 1.43, "rev-vdW-DF2": 0.94, "RPBE": 1.13, "ωB97M-V on a cluster": 1.51}, "agreement": "The slab's 3 methods with dispersion span 0.49 eV, or 43% of r²SCAN+rVV10's value.", "zero_point_term_to_add_eV": {"r²SCAN+rVV10": -0.08}}, {"quantity": "adsorption energy", "definition": "The energy of the path's start less that of the reactants apart. It's negative where the gas binds, before it reacts. Only places near the reacting sites were searched.", "eV": {"r²SCAN+rVV10": -0.15, "CCSD(T) on a cluster": -0.13, "HSE06-D3(BJ)": -0.14, "rev-vdW-DF2": -0.13, "RPBE": 0.1, "ωB97M-V on a cluster": -0.13}, "agreement": "The slab's 3 methods with dispersion agree on the sign, and span 0.02 eV, or 13% of r²SCAN+rVV10's value. RPBE, without dispersion, has the opposite sign to r²SCAN+rVV10.", "zero_point_term_to_add_eV": {"r²SCAN+rVV10": 0.01}}, {"quantity": "reaction energy", "definition": "The energy of the products apart less that of the reactants apart. It's negative where the step releases energy. The surface after was relaxed from this path's end, and may not be in its lowest form.", "eV": {"r²SCAN+rVV10": -0.38, "CCSD(T) on a cluster": -0.3, "HSE06-D3(BJ)": -0.22, "rev-vdW-DF2": -0.29, "RPBE": -0.3, "ωB97M-V on a cluster": -0.31}, "agreement": "The slab's 3 methods with dispersion agree on the sign, and span 0.16 eV, or 42% of r²SCAN+rVV10's value. RPBE, without dispersion, has the same sign as r²SCAN+rVV10.", "zero_point_term_to_add_eV": {"r²SCAN+rVV10": -0.09}}, {"quantity": "reaction energy before anything leaves", "definition": "The energy of the path's end less that of the reactants apart.", "eV": {"r²SCAN+rVV10": -0.53, "CCSD(T) on a cluster": -0.42, "HSE06-D3(BJ)": -0.34, "rev-vdW-DF2": -0.43, "RPBE": -0.17, "ωB97M-V on a cluster": -0.44}, "agreement": "The slab's 3 methods with dispersion agree on the sign, and span 0.19 eV, or 36% of r²SCAN+rVV10's value. RPBE, without dispersion, has the same sign as r²SCAN+rVV10.", "zero_point_term_to_add_eV": {"r²SCAN+rVV10": -0.06}}, {"quantity": "desorption energy of what leaves", "definition": "The energy of the products apart less that of the path's end. It includes the surface's relaxation afterwards, and no barrier to it was searched for.", "eV": {"r²SCAN+rVV10": 0.16, "CCSD(T) on a cluster": 0.12, "HSE06-D3(BJ)": 0.13, "rev-vdW-DF2": 0.14, "RPBE": -0.14, "ωB97M-V on a cluster": 0.13}, "agreement": "The slab's 3 methods with dispersion agree on the sign, and span 0.03 eV, or 19% of r²SCAN+rVV10's value. RPBE, without dispersion, has the opposite sign to r²SCAN+rVV10.", "zero_point_term_to_add_eV": {"r²SCAN+rVV10": -0.03}}], "rate_constants": {"about": "log₁₀ of rates in s⁻¹ over one saddle at one site, by harmonic transition-state theory. Each takes its method's energies, and r²SCAN+rVV10's quantum vibrations of the atoms that the zero-point terms cover, with those under 50 cm⁻¹ raised to that. The spread is that of the methods with dispersion. It isn't the whole error, since tunnelling, other paths, anharmonic motion and the other atoms' entropy are left out. None is given where a barrier is too low for the theory, or from a molecule that the method binds by under 3kT. They haven't been checked against measurements, and aren't rates of growth or etching.", "tables": [{"of": "From the gas over the saddle. It's for a free site and an ideal gas at 1 Torr, and holds while adsorbed molecules mostly desorb again. None is given where they would mostly fill the site.", "rates": [{"celsius": 25, "log10_per_second": {"r²SCAN+rVV10": -14.0, "CCSD(T) on a cluster": -23.5, "HSE06-D3(BJ)": -19.1, "rev-vdW-DF2": -10.8, "RPBE": -16.4, "ωB97M-V on a cluster": -20.5}, "spread_in_decades": 12.7}, {"celsius": 250, "log10_per_second": {"r²SCAN+rVV10": -6.6, "CCSD(T) on a cluster": -12.1, "HSE06-D3(BJ)": -9.5, "rev-vdW-DF2": -4.8, "RPBE": -8.0, "ωB97M-V on a cluster": -10.4}, "spread_in_decades": 7.3}, {"celsius": 600, "log10_per_second": {"r²SCAN+rVV10": -2.5, "CCSD(T) on a cluster": -5.7, "HSE06-D3(BJ)": -4.2, "rev-vdW-DF2": -1.4, "RPBE": -3.3, "ωB97M-V on a cluster": -4.7}, "spread_in_decades": 4.3}]}, {"of": "From the path's start over the saddle. The molecule can desorb instead, so this doesn't rank gases by how readily they react.", "rates": [{"celsius": 25, "log10_per_second": {"r²SCAN+rVV10": -5.7, "CCSD(T) on a cluster": -14.9, "HSE06-D3(BJ)": -10.6, "rev-vdW-DF2": -2.2, "RPBE": null, "ωB97M-V on a cluster": -11.9}, "spread_in_decades": 12.7}, {"celsius": 250, "log10_per_second": {"r²SCAN+rVV10": 2.3, "CCSD(T) on a cluster": null, "HSE06-D3(BJ)": null, "rev-vdW-DF2": null, "RPBE": null, "ωB97M-V on a cluster": null}}]}, {"of": "Backwards from the path's end over the saddle. The molecule can desorb instead, so this doesn't rank gases by how readily they react.", "rates": [{"celsius": 25, "log10_per_second": {"r²SCAN+rVV10": -13.1, "CCSD(T) on a cluster": -20.8, "HSE06-D3(BJ)": -15.0, "rev-vdW-DF2": -8.2, "RPBE": null, "ωB97M-V on a cluster": -18.2}, "spread_in_decades": 12.6}]}]}, "notes": ["A separate search over sites and conformers found no product of this equation alone that lies more than 0.05 eV below this path's."], "states": {"about": "All of these are r²SCAN+rVV10's, unless a key names another method. An atom's number is its place in the cell, and a bonded neighbour is any atom within about 1.3 times the sum of the covalent radii, which at a saddle can be a mere contact. Energies count from the surface before the step, with any arriving gas far away. An imaginary wavenumber is from DFT's curvature along a direction that the optimiser's model gave, so its size is roughly a lower limit. Stiff vibrations are the harmonic ones above 1300 cm⁻¹, of the atoms around the reacting bonds alone. An atom's moment is that within its Voronoi cell. A slab's gap and edges are those of the whole thin slab at its k-points, surface states and underside included, so they aren't the material's own. Those points omit Γ, so they can overstate even the slab's gap, and serve only to compare states. Where a molecule has no bound empty level, its LUMO is a state of its box. The dipole is the whole cell's, and is positive where its positive end is on top. Bader's charges are left out where their basins were doubtful, and on a slab with covalent bonds between like atoms, where their signs can mislead. Hirshfeld's are on another scale, and are usually several times smaller. ", "in_order": [{"state": "the surface before the step", "is": "a minimum", "bonded_neighbours_Å": {"Si46": "Si37 2.33, Si45 2.33, Si43 2.33"}, "hirshfeld_charges_e": {"Si46": 0.02}, "moments_muB": {"cell": 1.0, "Si46": 0.67}, "gap_eV": {"r²SCAN+rVV10": 1.11, "HSE06-D3(BJ)": 1.5}, "band_edges_from_the_vacuum_eV": {"r²SCAN+rVV10": {"highest_filled": -5.06, "lowest_empty": -3.95}, "HSE06-D3(BJ)": {"highest_filled": -5.3, "lowest_empty": -3.79}}, "dipole_e_Å": 0.0}, {"state": "the arriving gas", "is": "a molecule of CHF₃", "lengths_Å": {"F74–C72": 1.34}, "stiff_vibrations_per_cm": [1368, 1372, 3106], "bonded_neighbours_Å": {"C72": "H73 1.09, F74 1.34, F76 1.34, F75 1.34", "F74": "C72 1.34"}, "hirshfeld_charges_e": {"C72": 0.25, "F74": -0.1}, "homo_lumo_gap_eV": {"r²SCAN+rVV10": 9.81, "HSE06-D3(BJ)": 10.62}}, {"state": "the path's start", "is": "a minimum", "energy_eV": -0.15, "lengths_Å": {"Si46–F74": 3.55, "F74–C72": 1.34}, "stiff_vibrations_per_cm": [1362, 1364, 3099], "bonded_neighbours_Å": {"Si46": "Si43 2.33, Si37 2.33, Si45 2.33", "C72": "H73 1.09, F75 1.34, F76 1.34, F74 1.34", "F74": "C72 1.34"}, "hirshfeld_charges_e": {"Si46": 0.02, "C72": 0.24, "F74": -0.09}, "moments_muB": {"cell": 1.0, "Si46": 0.65}, "gap_eV": {"r²SCAN+rVV10": 1.15, "HSE06-D3(BJ)": 1.54}, "dipole_e_Å": -0.19}, {"state": "the saddle", "is": "a saddle", "energy_eV": 0.99, "lengths_Å": {"Si46–F74": 2.01, "F74–C72": 1.72}, "angles_deg": {"C72–F74–Si46": 165}, "imaginary_wavenumber_per_cm": 676, "stiff_vibrations_per_cm": [1361, 3164], "bonded_neighbours_Å": {"Si46": "F74 2.01, Si37 2.32, Si45 2.33, Si43 2.33", "C72": "H73 1.09, F76 1.31, F75 1.31, F74 1.72", "F74": "C72 1.72, Si46 2.01"}, "hirshfeld_charges_e": {"Si46": 0.07, "C72": 0.23, "F74": -0.16}, "moments_muB": {"cell": 1.0, "Si46": 0.35, "C72": 0.26}, "gap_eV": {"r²SCAN+rVV10": 0.65, "HSE06-D3(BJ)": 0.91}, "dipole_e_Å": 0.21}, {"state": "the path's end", "is": "a minimum", "energy_eV": -0.53, "lengths_Å": {"Si46–F74": 1.62, "F74–C72": 2.94}, "stiff_vibrations_per_cm": [1313, 3088], "bonded_neighbours_Å": {"Si46": "F74 1.62, Si43 2.34, Si37 2.35, Si45 2.35", "C72": "H73 1.09, F76 1.33, F75 1.33", "F74": "Si46 1.62"}, "hirshfeld_charges_e": {"Si46": 0.17, "C72": 0.14, "F74": -0.19}, "moments_muB": {"cell": 1.0, "C72": 0.7}, "gap_eV": {"r²SCAN+rVV10": 1.42, "HSE06-D3(BJ)": 1.84}, "dipole_e_Å": -0.12}, {"state": "the surface after the step", "is": "a minimum", "lengths_Å": {"Si46–F74": 1.62}, "bonded_neighbours_Å": {"Si46": "F74 1.62, Si37 2.35, Si45 2.35, Si43 2.35", "F74": "Si46 1.62"}, "hirshfeld_charges_e": {"Si46": 0.17, "F74": -0.2}, "gap_eV": {"r²SCAN+rVV10": 1.42, "HSE06-D3(BJ)": 1.84}, "band_edges_from_the_vacuum_eV": {"r²SCAN+rVV10": {"highest_filled": -5.25, "lowest_empty": -3.83}, "HSE06-D3(BJ)": {"highest_filled": -5.5, "lowest_empty": -3.66}}, "dipole_e_Å": -0.13}, {"state": "the leaving gas", "is": "a molecule of CHF₂", "stiff_vibrations_per_cm": [1313, 3106], "bonded_neighbours_Å": {"C72": "H73 1.09, F75 1.33, F76 1.33"}, "hirshfeld_charges_e": {"C72": 0.13}, "moments_muB": {"molecule": 1.0, "C72": 0.74}, "homo_lumo_gap_eV": {"r²SCAN+rVV10": 3.58, "HSE06-D3(BJ)": 4.52}}]}, "structures": {"about": "Positions in Å of the reacting groups and the atoms that hold them, with the vacuum along +z. The minima and saddles are r²SCAN+rVV10's. The slab is periodic in its plane, so two bonded atoms may be printed a cell apart.", "the path's start": "Si37 5.77 5.55 13.78; Si43 1.92 5.55 13.77; Si45 3.84 2.21 13.77; Si46 3.84 4.44 14.46; C72 6.49 2.86 18.13; H73 7.25 2.48 17.44; F74 5.50 3.47 17.44; F75 7.01 3.74 18.98; F76 5.94 1.86 18.83", "the saddle": "Si37 5.77 5.55 13.75; Si43 1.93 5.54 13.78; Si45 3.84 2.22 13.76; Si46 3.86 4.43 14.47; C72 5.03 3.80 17.92; H73 5.93 3.25 17.63; F74 4.29 4.20 16.42; F75 5.23 4.95 18.49; F76 4.12 3.10 18.54", "the path's end": "Si37 5.77 5.55 13.77; Si43 1.91 5.55 13.75; Si45 3.85 2.21 13.77; Si46 3.84 4.44 14.50; C72 5.91 3.25 17.75; H73 6.84 2.71 17.96; F74 3.79 4.47 16.12; F75 5.92 4.51 18.16; F76 4.82 2.61 18.16"}, "run_times": ["search for the step's paths with the learned potential PET-MAD and D3(BJ) (76 atoms): 1,612 s on 16 vCPUs (AMD EPYC).", "starts for a second search with the learned potential PET-MAD and D3(BJ) (76 atoms): 228 s on 8 vCPUs (AMD EPYC).", "searches for saddles and their ends with a learned potential, and not DFT (76 atoms): 28 s on one shared H100.", "single points on a second search's paths with the learned potential PET-MAD and D3(BJ) (76 atoms): 104 s on 4 vCPUs (AMD EPYC).", "search for the lowest product with the learned potential PET-MAD and D3(BJ) (76 atoms): 116 s on 16 vCPUs (AMD EPYC).", "first guesses at the step's saddles with the learned potential PET-MAD and D3(BJ) (76 atoms): 178 s on 16 vCPUs (AMD EPYC).", "relaxations with a learned potential, and not DFT (72 atoms): 15 s on one shared H100.", "checks of the proposed structures with the learned potential PET-MAD and D3(BJ) (76 atoms): 88 s on 8 vCPUs (AMD EPYC).", "single points of a molecule or a capped cluster in HSE06-D3(BJ), ωB97M-V, r²SCAN+rVV10, in a triple-zeta basis, in PySCF, 7 runs (4 to 18 atoms): 31 to 370 s each on 8 vCPUs (AMD EPYC, Intel Xeon).", "CCSD(T) of a molecule or a capped cluster in a triple-zeta basis, with MP2 in a quadruple-zeta one, in PySCF, 4 runs (13 to 18 atoms): 162 to 3,870 s each on 16 vCPUs (Intel Xeon).", "CCSD(T) of a molecule or a capped cluster in a triple-zeta basis, with MP2 in a quadruple-zeta one, in PySCF, 3 runs (4 to 14 atoms): 25 to 81 s each on 8 vCPUs (AMD EPYC, Intel Xeon)."]}